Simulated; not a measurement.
{"formula": "Co3PdSb12", "space_group": "R-3", "property": "relaxed structure and formation energy", "method": {"name": "r²SCAN", "program": "dft", "known_error": "On magnetic metals in our tests, it missed measured formation enthalpies by 0.08 eV per atom and volumes by 2% on average. Its competing phases and elements may have used any of our builds. Put on one zero, their energies agreed within 0.13 meV per atom in nine of ten, but about one magnetic run in fifty ended in another state."}, "notes": ["A learned potential took the relaxation's first steps, and DFT finished it. No distortion of lower symmetry was looked for, except any that an order of spins or orbitals brings, so the crystal may be unstable against one.", "The values with spin–orbit coupling rest on a further run, with no atom moved and the spins started along c. All the others leave it out.", "The hull is built from a list of measured and predicted phases of these elements, in the same method. Most of those were relaxed by a learned potential and then loosely by DFT, which in a few left the potential's cell as it was.", "In our tests the cohesive energies of 22 transition metals missed by 0.4 eV per atom on average, and a compound carries its elements' errors in proportion.", "The states at the Fermi level are averaged over about 0.1 eV.", "A label such as Sb1 counts that element's sites, in the structure's order.", "Our list of phases has no other structure of this formula, so none was compared.", "r²SCAN puts the magnetic metals Cr, Fe and Co too low in energy beside many of their compounds, so one that has been made can seem unstable, most of all where that element is among its competing phases. In our tests, the formation energies of CoSb, Co₂P, Zr₂Co, HfCo₂, FeGe, FeSi and Cr₃Si lay about 0.1 to 0.2 eV per atom above measured ones, but those of Pt's alloys with Cr or Fe (CrPt₃, FePt, FePt₃ and Fe₃Pt) lay about as far below."], "caution": "Some of these results are doubtful; see the notes after them.", "values": {"formation_energy_eV_per_atom": -0.156, "energy_above_hull_meV_per_atom": 15, "cohesive_energy_eV_per_atom": 3.21, "band_gap_eV": 0.0, "states_at_fermi_level_per_eV_per_atom": 0.27, "unenhanced_sommerfeld_coefficient_mJ_per_K2_per_mol_of_atoms": 0.64, "density_g_per_cm3": 7.51, "volume_Å3_per_atom": 24.09, "magnetic_order": "ferromagnetic", "kind_of_order_is_decided_in_this_method": true, "net_moment_μB_per_formula_unit": 0.83, "formation_energy_with_spin_orbit_eV_per_atom": -0.152, "band_gap_with_spin_orbit_eV": 0.0, "states_at_fermi_level_with_spin_orbit_per_eV_per_atom": 0.28, "dimensions_of_bonding": 3, "is_polar": false, "nearest_neighbours_Å": {"Co–Sb": 2.51, "Pd–Sb": 2.66}, "neighbours": {"Co": "6 Sb (2 at 2.51, 2 at 2.55 and 2 at 2.56 Å) [octahedron, angles 84 to 96°]", "Pd": "6 Sb at 2.66 Å [octahedron, angles 85 to 95°]", "Sb1": "1 Co at 2.51 Å, 1 Pd at 2.66 Å and 2 Sb at 2.88 and 3.00 Å", "Sb2": "2 Co at 2.55 and 2.56 Å (128° apart) and 2 Sb at 2.88 and 3.00 Å"}, "lowest_mixture_of_other_formulas": [{"formula": "CoSb3", "space_group": "Im-3", "share_of_atoms": 0.75, "formation_energy_eV_per_atom": -0.142, "structure_is_from": "the Materials Project"}, {"formula": "PdSb2", "space_group": "Pa-3", "share_of_atoms": 0.188, "formation_energy_eV_per_atom": -0.344, "structure_is_from": "the Materials Project"}, {"formula": "Sb", "share_of_atoms": 0.062}], "energy_above_that_mixture_meV_per_atom": 15}, "structure": {"cell": {"a": 12.997, "c": 7.905}, "sites": [["Co", "9d", 0.5, 0, 0.5], ["Pd", "3b", 0, 0, 0.5], ["Sb", "18f", 0.0067, 0.1783, 0.3246], ["Sb", "18f", 0.0577, 0.7832, 0.116]], "relaxed_in": "r²SCAN", "before_relaxation": {"source": "a calculated one, made by putting other elements into a structure from the Materials Project or the Crystallography Open Database and relaxing it with the learned potential PET-OMat", "space_group": "R-3", "cell": {"a": 13.062, "c": 7.961}, "sites": [["Co", "9d", 0.5, 0, 0.5], ["Pd", "3b", 0, 0, 0.5], ["Sb", "18f", 0.0062, 0.1784, 0.3257], ["Sb", "18f", 0.0572, 0.7831, 0.1148]]}}, "notes_on_the_results": {"notes": ["The formation energy is relative to ferromagnetic fcc Co (lower in r²SCAN than its usual form), fcc Pd (ferromagnetic in r²SCAN, unlike the real metal; the moments lower that metal by about 10 meV per Pd atom) and rhombohedral Sb.", "The relaxed crystal is itself among the listed phases, one built by analogy with a form of Co₃NiSb₁₂.", "DFT often gives a metal weak moments that the real one lacks, so this one's may not be real."]}, "run_times": {"relaxation_and_ground_state": ["The learned potential PET-OMat, first guess at the structure, which DFT may not use (16 atoms): 11 s on 4 vCPUs (AMD EPYC).", "r²SCAN single point, 2 runs (16 atoms): 24 s (112 k-points, light settings) and 26 s (3×3×3 k-mesh, spin-polarised) on 4 vCPUs (AMD EPYC).", "r²SCAN single point, 8 runs: from 11 s (16 atoms, 108 k-points, spin-polarised, light settings) to 2.8 min (32 atoms, 54 k-points, spin-polarised, light settings) on 16 vCPUs (AMD EPYC), summing to 5.7 min.", "r²SCAN relaxation (16 atoms, 5×5×5 k-mesh, spin-polarised, 5 steps): 37 s on 16 vCPUs (AMD EPYC).", "r²SCAN single point, 3 runs (32 atoms, spin-polarised, light settings): from 6.5 min to 9.6 min (both of those: 64 k-points) on 16 vCPUs (AMD EPYC), summing to 24 min.", "r²SCAN single point with band energies, 3 runs (16 atoms, 256 k-points, spin-polarised): from 27 s (bands at 3 k-points) to 60 s (bands at 107 k-points) on 16 vCPUs (AMD EPYC), summing to 1.9 min.", "r²SCAN single point with density of states (16 atoms, 4×4×4 k-mesh, 8×8×8 k-mesh for the density of states, spin-polarised): 28 s on 16 vCPUs (AMD EPYC).", "r²SCAN+SOC single point with density of states (16 atoms, 4×4×4 k-mesh, 8×8×8 k-mesh for the density of states): 82 s on 16 vCPUs (AMD EPYC).", "Together these used 9.2 vCPU-hours."]}}